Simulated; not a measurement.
{"formula": "Zr4PTe5", "space_group": "C2/m", "property": "plasma frequency and Fermi velocity", "method": {"name": "r²SCAN+rVV10", "program": "The DFT code and BoltzTraP2 26.3.1", "known_error": "In our tests on 28 metals, its plasma frequencies missed the measured ones by 13% in the median and were mostly too high, most of all in the magnets Fe and FeSn, at 1.7 and 2.6 times the measured."}, "notes": ["BoltzTraP2 interpolated the bands from 13885 irreducible k-points. The sums over the Fermi surface are at 300 K, without spin–orbit coupling. The plasma frequency is Drude's, unscreened. All electrons are taken to have one mean free path λ, which isn't calculated. Correlations that make electrons heavier are left out."], "values": {"plasma_frequency_eV": 2.23, "rms_fermi_velocity_1e5_m_per_s": 4.05, "resistivity_times_mean_free_path_1e-16_ohm_m2": 42.2, "lowest_plasma_frequency_eV": 1.04, "highest_plasma_frequency_eV": 3.25, "resistivity_times_mean_free_path_along_best_axis_1e-16_ohm_m2": 20.0, "resistivity_times_mean_free_path_along_worst_axis_1e-16_ohm_m2": 177}, "structure": {"cell": {"a": 17.473, "b": 3.87, "c": 8.049, "beta": 102.32}, "sites": [["Zr", "4i", 0.1497, 0, 0.072], ["Zr", "4i", 0.4991, 0, 0.2188], ["P", "2a", 0, 0, 0], ["Te", "2c", 0, 0, 0.5], ["Te", "4i", 0.3283, 0, 0.1844], ["Te", "4i", 0.3338, 0, 0.6585]], "relaxed_in": "r²SCAN+rVV10", "starting_structure": "a calculated one from the Alexandria database"}, "ground_state": {"method": "r²SCAN+rVV10", "program": "dft", "energy_above_hull_meV_per_atom": 15, "magnetic_order": "none"}, "notes_on_the_results": {"notes": ["The plasma frequency is 3.25 eV along b, 1.79 along a and 1.04 normal to the ab plane, with a root mean square of 2.23. On their own k-mesh, these sums have 0.31 states per eV and atom at the Fermi level.", "The resistivity times λ is 20.0 × 10⁻¹⁶ Ω m² along b, 64.5 along a and 177 normal to the ab plane, with a harmonic mean of 42.2."]}, "run_times": {"this_property": ["r²SCAN+rVV10 single point with band energies, 11 runs (10 atoms, 200 k-points): from 11 s (bands at 82 k-points) to 70 s (bands at 1,577 k-points) on 16 vCPUs (AMD EPYC), summing to 5.9 min.", "BoltzTraP2, band interpolation and Boltzmann transport, 4 runs (10 atoms, 6 bands): from 2 s (82 irreducible k-points) to 12 s (1,796 irreducible k-points) on 4 vCPUs (Intel Xeon), summing to 21 s.", "BoltzTraP2, band interpolation and Boltzmann transport, 2 runs (10 atoms, 6 bands): 93 s (4,730 irreducible k-points) and 11 min (13,885 irreducible k-points) on 32 vCPUs (AMD EPYC).", "r²SCAN+rVV10 single point with band energies, 11 runs (10 atoms, 200 k-points): from 18 s (bands at 320 k-points) to 46 s (bands at 1,542 k-points) on 16 vCPUs (AMD EPYC), summing to 7.4 min.", "Together these used 10 vCPU-hours."]}}